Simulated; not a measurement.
{"material": "amorphous Ge₄₅Se₅₅", "family": "selector and phase-change alloys", "design": {"base": "Ge", "second": "Se", "second_percent": 55, "third": null, "third_percent": 0, "fourth": null, "fourth_percent": 0}, "nominal_atomic_percent": {"Ge": 45.0, "Se": 55.0}, "method": "One cell of this glass, which learned potentials quenched from the melt and DFT then relaxed. One cell's values scatter about the glass's. The melts were cooled under a load, which was chosen to bring six trial glasses near their measured densities. So fast a quench leaves more disorder than a real glass has, and the composition may really crystallise or unmix. VASP then calculated the cells in r²SCAN+rVV10 at one k-point, without spin. A cell counts as relaxed if no force is over 0.15 eV/Å. A learned potential proposes how the ions follow a strain or a field, and directions in which it slides are pinned. That can leave one cell's modulus a fifth too high. The moduli are Voigt's averages, an upper bound. Neighbours are counted within 0.4 Å of the sum of their covalent radii but not across four-membered rings, and their means are over the atoms. The mean bond length averages each kind of bond's median. The formation energy is from the elements' crystals and molecules, whose runs had their own cutoff and k-meshes, with no correction. The electrons' responses are plain r²SCAN's. The spectrum is of independent electrons on a finer mesh, with the empty bands raised by HSE06's shift. Tauc's line is fitted where α is 100,000 to 400,000 per cm. The index is at 1550 nm, from that spectrum alone. The index leaves out the defects' absorption, below the Tauc gap or under 0.25 eV in r²SCAN. A nearly gapless cell's index can be a fifth from the others'.", "check_against_measurements": {"summary": "Against measurements on chalcogenide films and glasses, this method's mean error, and its root-mean-square error in a change, were: density 3% low and 4% (32 cases, and 1 with no value); Young's modulus 14% low and 20% (32 cases); index 7% high and 11% (18 cases); dielectric constant κ 4% high and 24% (8 cases, and 2 with no value); Tauc gap 22% low and 29% (27 cases). Over amorphous materials of all sorts, they were 1% high and 2% for 50 bond lengths, and 1% high and 13% for 53 coordination numbers. Between like materials the Tauc gap did no better than predicting no change. There were too few cases to judge dielectric constant κ. No formation energy or thermal conductivity was compared.", "properties": {"density": {"bar": "met", "least_change_taken_as_resolved": "10%"}, "Young's modulus": {"bar": "missed, with an error in a change of 20%, against a bar of 13% and 44% for predicting no change", "least_change_taken_as_resolved": "22%"}, "refractive index": {"bar": "missed, with an error in a change of 11%, against a bar of 3.5% and 22% for predicting no change", "least_change_taken_as_resolved": "13%"}, "mean bond length": {"bar": "missed, with an error in a change of 2.7% among films, against a bar of 2% and 22% for predicting no change", "least_change_taken_as_resolved": "4%"}, "mean coordination number": {"bar": "missed, with an error in a change of 13% (15% among films), against a bar of 10% and 69% for predicting no change", "least_change_taken_as_resolved": "17%"}}, "failed": {"Tauc gap, between like materials": "an error in a change of 29%, against a bar of 9% and 24% for predicting no change"}}, "atoms_in_the_cell": {"Ge": 45, "Se": 55}, "density_g_per_cm3": 4.557, "youngs_modulus_gpa": 19.734, "mean_coordination": 2.9, "mean_bond_length_angstrom": 2.476, "formation_energy_ev_per_atom": -0.145, "static_dielectric_constant": 16.552, "refractive_index": 3.051, "tauc_gap_ev": 1.138, "bulk_modulus_gpa": 18.578, "shear_modulus_gpa": 7.458, "electronic_dielectric_constant": 8.651, "hse06_gap_between_levels_at_gamma_ev": 1.289, "failures": [], "structure_from_the_learned_potential": {"cubic_cell_side_angstrom": 13.937, "positions_angstrom": {"Ge": [[11.975, 6.178, 11.572], [2.013, 12.464, 4.639], [0.286, 0.325, 1.075], [3.915, 1.025, 9.224], [10.441, 5.491, 0.561], [7.196, 2.832, 3.97], [13.387, 7.112, 8.354], [7.067, 11.45, 5.037], [5.837, 2.739, 1.198], [4.264, 13.059, 7.543], [7.097, 5.528, 7.115], [3.468, 6.724, 7.288], [0.066, 9.424, 5.476], [5.259, 7.749, 0.104], [6.332, 3.241, 6.272], [10.093, 13.586, 8.663], [0.572, 6.199, 11.732], [10.345, 4.615, 4.092], [8.09, 8.911, 2.728], [2.752, 4.877, 0.767], [3.109, 11.841, 1.173], [7.453, 1.832, 9.528], [11.325, 3.406, 7.343], [0.724, 11.528, 11.959], [7.066, 8.266, 11.648], [9.019, 9.562, 8.486], [11.066, 13.434, 0.226], [5.41, 3.443, 12.048], [13.04, 0.388, 6.987], [6.652, 7.192, 9.343], [3.151, 9.228, 6.421], [12.583, 12.739, 11.503], [6.837, 11.284, 10.089], [12.9, 9.238, 0.012], [2.049, 8.128, 12.425], [12.725, 3.821, 3.784], [8.692, 12.229, 2.327], [2.506, 9.354, 2.534], [3.009, 4.204, 7.19], [2.811, 12.585, 11.254], [10.698, 10.569, 4.795], [0.633, 3.571, 6.946], [12.996, 4.928, 0.881], [10.297, 4.173, 9.59], [4.042, 5.227, 3.905]], "Se": [[8.527, 9.347, 5.244], [4.677, 8.031, 2.367], [1.044, 9.884, 7.553], [13.361, 5.562, 6.414], [5.281, 9.628, 12.569], [1.996, 13.709, 6.639], [3.742, 11.447, 9.4], [4.061, 2.966, 5.371], [8.796, 9.859, 11.088], [8.378, 12.032, 8.02], [12.202, 13.388, 2.271], [1.992, 0.773, 10.646], [1.812, 7.963, 4.624], [3.792, 2.571, 0.025], [6.488, 9.463, 8.306], [7.429, 3.065, 13.481], [10.895, 6.578, 9.431], [0.103, 2.196, 4.999], [12.395, 2.712, 1.674], [5.37, 6.627, 5.573], [11.176, 3.924, 11.791], [11.052, 11.474, 12.802], [4.103, 3.396, 9.116], [6.636, 11.077, 2.408], [7.555, 7.167, 13.747], [5.739, 0.947, 10.944], [13.888, 11.372, 4.13], [7.813, 4.168, 9.812], [13.688, 9.41, 11.476], [10.322, 6.577, 2.781], [0.961, 5.52, 9.499], [6.039, 1.059, 2.834], [4.348, 6.685, 9.541], [12.182, 12.537, 9.114], [4.219, 12.866, 13.135], [13.443, 2.27, 8.632], [0.815, 4.193, 13.155], [2.361, 13.857, 2.692], [10.873, 7.612, 13.14], [0.685, 11.69, 0.377], [8.849, 13.148, 4.454], [1.039, 7.815, 0.751], [9.466, 5.233, 6.233], [12.267, 0.899, 12.605], [6.193, 4.709, 2.646], [8.77, 13.85, 0.584], [11.92, 8.423, 5.398], [9.369, 2.684, 3.1], [9.401, 0.875, 10.546], [3.974, 6.086, 12.895], [6.975, 1.17, 7.289], [10.491, 1.04, 6.783], [3.828, 11.016, 4.617], [10.208, 10.329, 2.173], [0.175, 5.526, 2.936]]}}, "structure_relaxed_by_dft": {"cubic_cell_side_angstrom": 14.051, "positions_angstrom": {"Ge": [[12.102, 6.224, 11.59], [1.983, 12.801, 4.759], [0.2, 0.344, 1.154], [3.911, 1.051, 9.356], [10.636, 5.509, 0.535], [7.212, 2.772, 3.983], [13.549, 7.122, 8.362], [7.03, 11.194, 5.079], [5.872, 2.756, 1.158], [4.226, 13.133, 7.751], [7.096, 5.544, 7.05], [3.476, 6.812, 7.22], [0.191, 9.602, 5.456], [5.368, 7.791, 0.058], [6.339, 3.229, 6.278], [10.208, 13.721, 8.78], [0.572, 6.295, 11.747], [10.381, 4.618, 4.102], [8.272, 8.79, 2.798], [2.798, 5.042, 0.681], [3.136, 12.175, 1.37], [7.473, 1.904, 9.564], [11.417, 3.335, 7.4], [0.685, 11.747, 12.236], [7.098, 8.34, 11.669], [9.108, 9.725, 8.57], [11.066, 13.473, 0.357], [5.514, 3.478, 12.098], [13.211, 0.388, 6.967], [6.826, 7.268, 9.327], [3.352, 9.444, 6.3], [12.585, 12.81, 11.72], [6.939, 11.443, 10.172], [12.988, 9.337, 0.053], [2.102, 8.202, 12.496], [12.765, 3.79, 3.801], [8.653, 12.196, 2.431], [2.571, 9.323, 2.226], [3.047, 4.23, 7.191], [2.774, 12.757, 11.461], [10.76, 10.575, 4.923], [0.642, 3.586, 7.038], [13.181, 4.97, 0.892], [10.364, 4.181, 9.625], [4.05, 5.16, 3.902]], "Se": [[8.694, 9.172, 5.318], [4.705, 7.941, 2.314], [1.223, 9.978, 7.521], [13.467, 5.556, 6.443], [5.325, 9.699, 12.709], [2.023, 14.019, 6.806], [3.676, 11.551, 9.636], [4.069, 2.938, 5.35], [8.851, 9.995, 11.172], [8.463, 12.204, 8.136], [12.231, 13.527, 2.381], [2.021, 0.856, 10.832], [1.944, 8.217, 4.465], [3.847, 2.674, 14.013], [6.592, 9.633, 8.374], [7.492, 3.073, 13.577], [11.02, 6.601, 9.455], [0.05, 2.186, 5.085], [12.48, 2.737, 1.642], [5.42, 6.61, 5.505], [11.35, 3.968, 11.814], [11.155, 11.466, 13.088], [4.118, 3.424, 9.16], [6.671, 10.911, 2.441], [7.652, 7.222, 13.785], [5.802, 0.975, 11.02], [14.006, 11.631, 4.256], [7.866, 4.228, 9.939], [13.862, 9.578, 11.699], [10.482, 6.587, 2.753], [1.01, 5.533, 9.543], [6.062, 1.033, 2.756], [4.466, 6.773, 9.459], [12.233, 12.568, 9.338], [4.204, 12.981, 13.331], [13.503, 2.256, 8.687], [0.858, 4.294, 13.186], [2.131, 0.243, 2.855], [11.064, 7.659, 13.261], [0.733, 11.76, 0.565], [8.63, 13.09, 4.59], [1.122, 7.753, 0.751], [9.486, 5.317, 6.184], [12.114, 0.846, 12.774], [6.257, 4.678, 2.656], [8.758, 13.829, 0.692], [12.172, 8.524, 5.304], [9.409, 2.652, 3.131], [9.464, 1.006, 10.575], [4.055, 6.177, 12.892], [7.006, 1.189, 7.335], [10.559, 1.0, 6.832], [3.869, 11.454, 4.704], [10.273, 10.389, 2.275], [0.218, 5.448, 3.013]]}}, "run_times": ["melt and quench on a learned NEP in LAMMPS, and an anneal on PET-MAD-S 1.6, 6 runs (100 atoms): 1,079 to 1,331 s each on 4 vCPUs (AMD EPYC).", "r²SCAN+rVV10 relaxation in VASP, 6 runs (100 atoms): 503 to 669 s each on 16 vCPUs (AMD EPYC, Intel Xeon).", "r²SCAN response to a field in VASP, 4 runs (100 atoms): 1,358 to 2,165 s each on 16 vCPUs (AMD EPYC, Intel Xeon).", "r²SCAN+rVV10 force constants in VASP, 4 runs (100 atoms): 426 to 824 s each on 16 vCPUs (AMD EPYC, Intel Xeon).", "r²SCAN+rVV10 elastic constants in VASP, 6 runs (100 atoms): 595 to 1,109 s each on 16 vCPUs (AMD EPYC).", "HSE06 levels in VASP, 4 runs (100 atoms): 145 to 193 s each on 16 vCPUs (AMD EPYC).", "r²SCAN optical spectrum in VASP, 4 runs (100 atoms): 332 to 570 s each on 16 vCPUs (AMD EPYC)."]}